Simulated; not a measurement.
{"formula": "Mn3Sn(PO4)4", "space_group": "Pm", "property": "band gap", "method": {"name": "HSE06, without phonons or spin–orbit coupling, but for the values that name the coupling", "program": "dft", "known_error": "In our tests on 44 magnetic insulators of 3d metals, HSE06 missed the measured gap, mostly an edge of absorption, by 0.7 eV on average, and was usually too wide."}, "notes": ["Whether the gap is direct is judged in the zone of the magnetic cell, which is twice as large as the crystal's primitive cell and folds its bands.", "HSE06 can hold up moments and open a false gap in a compound that is really a metal, as many with one d electron or a mixed valence are.", "That is with the moments along c, and is only an estimate, since a magnet's band edges may be other states in the two methods.", "The remaining notes are on the crystal's structure and ground state.", "r²SCAN+U can choose the wrong magnetic order, or give one to a crystal that really has none."], "values": {"band_gap_eV": 1.1, "gap_type": "indirect", "least_direct_gap_eV": 1.47, "band_gap_with_spin_orbit_eV": 1.1, "sizes_of_the_largest_moments_within_atomic_spheres_μB": {"Mn": 4.08}}, "structure": {"cell": {"a": 4.889, "b": 5.968, "c": 9.845, "beta": 90.61}, "sites": [["Mn", "1a", 0, 0, 0], ["Mn", "1a", 0.3525, 0, 0.495], ["Mn", "1b", 0.5084, 0.5, 0.9325], ["Sn", "1b", 0.8579, 0.5, 0.4332], ["P", "1a", 0.5204, 0, 0.8175], ["P", "1a", 0.821, 0, 0.2998], ["P", "1b", 0.0291, 0.5, 0.1145], ["P", "1b", 0.2946, 0.5, 0.624], ["O", "1a", 0.1235, 0, 0.3243], ["O", "1a", 0.2104, 0, 0.8425], ["O", "1a", 0.5709, 0, 0.667], ["O", "1a", 0.754, 0, 0.1483], ["O", "1b", 0.0932, 0.5, 0.2687], ["O", "1b", 0.2672, 0.5, 0.7767], ["O", "1b", 0.598, 0.5, 0.5888], ["O", "1b", 0.718, 0.5, 0.0956], ["O", "2c", 0.1679, 0.2973, 0.0471], ["O", "2c", 0.1382, 0.3027, 0.5527], ["O", "2c", 0.6639, 0.2023, 0.8884], ["O", "2c", 0.6756, 0.204, 0.3714]], "relaxed_in": "r²SCAN+U (U = 1.7 eV on Mn)", "starting_structure": "a calculated one from the Materials Project"}, "ground_state": {"method": "r²SCAN+U", "program": "dft", "energy_above_hull_meV_per_atom": 30, "band_gap_eV": 0.19, "band_gap_with_spin_orbit_eV": 0.19, "magnetic_order": "antiferromagnetic"}, "notes_on_the_results": {"notes": ["Spin–orbit coupling doesn't change the gap in r²SCAN+U on this structure, and so is taken not to change HSE06's."]}, "run_times": {"this_property": ["HSE06 single point with band energies (48 atoms, 18 k-points, bands at 6 k-points, spin-polarised): 95 s on 32 vCPUs (AMD EPYC).", "HSE06 single point with band energies, 2 runs (48 atoms, 18 k-points, spin-polarised): 93 s (bands at 5 k-points) and 2.5 min (bands at 10 k-points) on 32 vCPUs (AMD EPYC).", "Together these used 3.0 vCPU-hours."]}}